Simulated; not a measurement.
{"formula": "CoPt6Cu", "space_group": "Fm-3m", "property": "electric field gradients and quadrupole couplings", "method": {"name": "r²SCAN", "program": "dft", "known_error": "These runs use the DFT code's usual PAW data, as the ground state did."}, "notes": ["The gradients are for atoms at rest. Vzz is the tensor's principal value of largest size.", "Spin–orbit coupling is left out, which can move the gradients at and beside Pt. In our tests it moved some heavy elements' by next to nothing, and Bi's in Bi₂Se₃ by over half.", "We haven't compared a gradient at Pt with measurement, so the known error doesn't cover it.", "The gradients are those of the magnetic state, whose order, uneven filling of the orbitals or slight distortion can give a site a gradient or an asymmetry that the structure's symmetry forbids. Where it makes a site's atoms differ, the largest is given.", "The remaining notes are on the crystal's structure and ground state.", "r²SCAN puts the magnetic metals Cr, Fe and Co too low in energy beside many of their compounds, so one that has been made can seem unstable, most of all where that element is among its competing phases.", "r²SCAN can give a metal moments that are too large, or that the real one lacks, and can choose the wrong order."], "structure": {"cell": {"a": 7.733}, "sites": [["Co", "4a", 0, 0, 0], ["Pt", "24d", 0, 0.25, 0.25], ["Cu", "4b", 0.5, 0.5, 0.5]], "relaxed_in": "r²SCAN", "starting_structure": "a calculated one, made by putting other elements into a structure from the Materials Project or the Crystallography Open Database and relaxing it with the learned potential PET-OMat"}, "values": {"sites": {"Co": {"Vzz_1e21_V_per_m2": 0.0}, "Pt": {"Vzz_1e21_V_per_m2": -5.27, "asymmetry": 0.61, "Vzz_axis": "along ⟨100⟩"}, "Cu": {"Vzz_1e21_V_per_m2": 0.0}}}, "ground_state": {"method": "r²SCAN", "program": "dft", "energy_above_hull_meV_per_atom": 9, "magnetic_order": "ferromagnetic"}, "notes_on_the_results": {"notes": ["The gradient at Pt is what is left of large parts that cancel.", "The remaining notes are on the crystal's structure and ground state.", "The crystal lies 9 meV per atom above another structure of this formula, one from Alexandria in space group P4/mmm."]}, "run_times": {"this_property": ["r²SCAN single point with electric field gradients (8 atoms, 15×15×15 k-mesh, spin-polarised): 81 s on 4 vCPUs (Intel Xeon).", "r²SCAN single point with electric field gradients on a coarser k-mesh as a check (8 atoms, 12×12×12 k-mesh, spin-polarised): 2.1 min on 4 vCPUs (Intel Xeon).", "Together these used 14 vCPU-minutes."]}}